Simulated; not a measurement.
{"formula": "Ca5Au2", "space_group": "C2/c", "property": "pair of antisites", "of": {"defect": "Au and Ca on each other's sites", "ends_as": "another defect, in which an exchanged atom lies far from the site that it was given", "charge": 0}, "method": {"name": "r²SCAN supercell, relaxed in a fixed cell", "program": "dft", "known_error": "It wasn't checked against measurement; in our tests larger cells changed it by up to 0.52 eV, and may change it by more where the two atoms aren't neighbours or leave their sites."}, "notes": ["Two nearby atoms of unlike elements, from among Au and Ca, were exchanged in a supercell of 56 atoms that repeats every 10.4 Å, and all atoms were relaxed in the fixed cell.", "An element's sites are numbered in the order in which the structure lists them.", "The values leave out spin–orbit coupling."], "caution": "Some of these results are doubtful; see the notes after them.", "values": {"energy_to_exchange_two_nearby_atoms_eV": 2.11}, "structure": {"cell": {"a": 16.781, "b": 6.917, "c": 7.717, "beta": 97.73}, "sites": [["Ca", "4e", 0, 0.0744, 0.25], ["Ca", "8f", 0.0911, 0.3945, 0.921], ["Ca", "8f", 0.2178, 0.0799, 0.3162], ["Au", "8f", 0.1107, 0.2087, 0.5817]], "relaxed_in": "r²SCAN", "starting_structure": "a measured one from the Crystallography Open Database"}, "ground_state": {"method": "r²SCAN", "program": "dft", "energy_above_hull_meV_per_atom": 0, "magnetic_order": "none"}, "notes_on_the_results": {"notes": ["The cheapest pair that stays exchanged is Au–Ca1 (3.10 Å), whose exchange takes 2.11 eV.", "The exchanged Ca ends 1.6 Å from the site that it was given, so the energy is that of what the swap turns into, and not of a plain pair of antisites. The distances that shorten by 0.4 Å or more, to under 3.6 Å, are 1 Au–Ca from 3.99 to 2.93 Å, 1 Au–Ca from 3.75 to 2.97 Å, 1 Au–Ca from 4.74 to 3.13 Å, 1 Au–Ca from 3.62 to 3.17 Å and 1 Au–Ca from 3.84 to 3.33 Å. In all, 1 Au and 1 Ca move by 1.2 to 1.6 Å.", "A learned potential (PET-OMat) gave DFT its first guesses, and found no other low minimum by pushing the atoms around this pair, leaving aside any in which it goes back. Also relaxed: Au–Ca2 (3.62 Å), 1.26 eV higher. Au–Ca3 (3.23 Å), Au–Ca2 (3.01 Å), Au–Ca3 (3.04 Å), Au–Ca3 (3.10 Å) and Au–Ca2 (2.97 Å) don't count, since on relaxing one of the two atoms goes back to its own site. But the exchange of Au–Ca3 (3.23 Å) then leaves another defect, with an atom of Au 3.7 Å from the nearest Au site. That takes only about 0.9 eV, on the relaxation's k-points and with no further check, so the crystal may disorder more easily than its swap suggests. Further pairs were relaxed only with that potential, which can't rule out Au–Ca3 (5.73 Å), Au–Ca3 (5.78 Å), Au–Ca3 (5.46 Å) and Au–Ca3 (5.17 Å)."]}, "run_times": {"this_property": ["The learned potential PET-OMat, relaxations of a supercell with an antisite pair, 2 runs (56 atoms): 68 s (5 defect positions) and 93 s (6 defect positions) on 16 vCPUs.", "r²SCAN relaxation in a fixed cell, 9 runs (56 atoms, 12 k-points): from 61 s (4 steps) to 6.9 min (17 steps) on 16 vCPUs (AMD EPYC), summing to 35 min.", "r²SCAN single point, 3 runs: from 23 s (14 atoms, 384 k-points) to 4.4 min (56 atoms, 96 k-points) on 16 vCPUs (AMD EPYC), summing to 8.6 min.", "r²SCAN single point (14 atoms, 48 k-points): 34 s on 4 vCPUs (AMD EPYC).", "Together these used 12 vCPU-hours.", "Its runs, timed or not, include those on the perfect crystal."]}}